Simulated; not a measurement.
{"formula": "ZnAl2TeSe3", "space_group": "P1", "property": "Pockels effect", "method": {"name": "r²SCAN perturbation theory for χ⁽²⁾, the Raman tensors and the Born charges, and r²SCAN+rVV10 finite displacements for the vibrations at Γ, in a clamped cell at 0 K and at low optical frequency", "program": "The DFT code, with our own scripts for combining those by Veithen, Gonze and Ghosez's formula", "known_error": "In our tests on ten bulk crystals with gaps over 1.5 eV in r²SCAN, a main entry was typically 16% from the measured one and 0.6 to 1.3 times it, but three or four times off against films of AlN and GaN, and other entries were rougher."}, "notes": ["r is in Voigt's notation, with x along a and y in the plane of a and b. Symmetry gives the entries that aren't listed, and all change sign in the inverted crystal.", "Each largest value is over all polarisations of the light and directions of the field. The field's sense, which isn't given, is the one that makes r positive, and its parts' signs follow that.", "A field E changes the refractive index n by −n³rE/2.", "The electrons' and the ions' parts are given for the six largest entries only.", "The values leave out spin–orbit coupling.", "The remaining notes are on the crystal's structure and ground state.", "The gap in r²SCAN+rVV10 is typically 20 to 30% too narrow, by our tests."], "values": {"largest_r_pm_per_V": 3.23, "largest_n3r_pm_per_V": 48.4, "largest_n3r_over_the_permittivity_along_the_field_pm_per_V": 5.49, "of_the_largest_r": {"light_polarised": "at θ = 54° from z and φ = 46° from x", "field": "at θ = 50° from z and φ = 48° from x", "electrons_part_pm_per_V": 2.81, "ions_part_pm_per_V": 0.42, "clamped_permittivity_along_the_field": 8.83, "vibrations_that_give_most": [{"frequency_cm-1": 126, "part_pm_per_V": 0.72, "kinetic_energy": "67% on Se and 24% on Te"}, {"frequency_cm-1": 75, "part_pm_per_V": 0.29, "kinetic_energy": "37% on Se, 32% on Te and 26% on Zn"}, {"frequency_cm-1": 136, "part_pm_per_V": -0.24, "kinetic_energy": "91% on Se"}]}, "r_pm_per_V": {"r41": -2.32, "r52": -2.32, "r63": -2.19, "r11": -0.62, "r53": -0.53, "r23": -0.46, "r31": -0.37, "r51": 0.36, "r42": -0.35, "r33": -0.28, "r22": -0.12, "r62": -0.09, "r13": 0.09, "r12": 0.08, "r43": -0.08, "r21": -0.02, "r61": 0.01, "r32": 0.01}, "electrons_parts_pm_per_V": {"r41": -2.05, "r52": -2.05, "r63": -2.07, "r11": -0.42, "r53": -0.35, "r23": -0.42}, "ions_parts_pm_per_V": {"r41": -0.27, "r52": -0.27, "r63": -0.13, "r11": -0.2, "r53": -0.18, "r23": -0.04}, "refractive_indices_for_light_polarised": {"at θ = 65° from z and φ = 41° from x": 2.465, "at θ = 67° from z and φ = −61° from x": 2.479, "at θ = 35° from z and φ = 172° from x": 2.488}}, "structure": {"cell": {"a": 5.656, "b": 5.677, "c": 6.763, "alpha": 113.44, "beta": 113.76, "gamma": 91.06}, "sites": [["Zn", "1a", 0, 0, 0], ["Al", "1a", 0.2241, 0.7376, 0.4853], ["Al", "1a", 0.4845, 0.5175, 0.0025], ["Te", "1a", 0.618, 0.1393, 0.7199], ["Se", "1a", 0.1069, 0.6142, 0.7402], ["Se", "1a", 0.377, 0.3851, 0.2583], ["Se", "1a", 0.8605, 0.882, 0.2575]], "relaxed_in": "r²SCAN+rVV10", "starting_structure": "a calculated one from the Open Quantum Materials Database"}, "ground_state": {"method": "r²SCAN+rVV10", "program": "dft", "energy_above_hull_meV_per_atom": 14, "magnetic_order": "none"}, "notes_on_the_results": {"notes": ["The electrons' response keeps r²SCAN's own gap, which is about 2.4 eV on its k-mesh, though a mesh can miss the band edges. The cell is clamped, as above its acoustic resonances, so the part that a piezoelectric strain adds is left out.", "The product n³r is largest for about the same light and field as r.", "The ratio of n³r to the clamped permittivity along the field is largest for about the same light and field as r."]}, "run_times": {"this_property": ["r²SCAN DFPT Raman tensors and χ⁽²⁾ with their ground state (7 atoms, 4×4×4 k-mesh, 294-point k-mesh for the density and further k-points of its own for the field's response): 5.6 min on 16 vCPUs (Intel Xeon).", "r²SCAN+rVV10 finite-difference Γ-point phonons with their ground state (7 atoms, 100 k-points): 2.1 min on 16 vCPUs (AMD EPYC).", "r²SCAN DFPT permittivity and Born charges with their ground state (7 atoms, 100 k-points, further k-points of its own for the field's response): 61 s on 16 vCPUs (AMD EPYC).", "Together these used 2.3 vCPU-hours."]}}